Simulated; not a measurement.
{"material": "P6₃/mmc Ti₂AlC(0001) on R-3m HgIn(10-14)", "family": "joints between two conductors", "design": {"substrate": "HgIn", "film": "Ti2AlC", "fit": 1}, "method": "One abrupt interface between two stoichiometric slabs in vacuum, at 0 K, with the film strained to the substrate. Indices are on the axes of each space group's standard setting. Each crystal was relaxed beforehand in r²SCAN+rVV10 in VASP. The learned potential PET-MAD ranked its faces and endings, and with D3 chose the arrangement, and but for magnetic metals and some other magnets set the film's thinning and inner displacements and each slab's far face, which DFT holds as they are. r²SCAN+rVV10 in our DFT code (PAW, 480 eV, dipole correction) relaxed up to 6 Å on each side of the interface, and the same atoms of each slab alone, for up to three pairs of endings. The values are those of the pair with the highest work of separation less the cost of its two cuts, which is the potential's less what the bare slabs gain in DFT.", "check_against_measurements": {"summary": "The works were compared with published values for 30 pairs. The 6 pairs of solid elements, whose values rest on estimated surface energies, were 0.27 J/m² off (root mean square), but the 24 of a metal on a carbide, nitride or boride, mostly measured as liquid drops and then raised by 28% (the median by which the solid metals' calculated surface energies exceed their liquids' measured surface tensions), were 1.3 J/m² too high on average, and their differences hardly beat predicting none (1.15 against 1.26 J/m²). The work functions of 41 faces, nearly all of elements, were 0.31 eV off, and 0.11 eV too low on average. Works between other compounds, and the distance, are unchecked. About a fifth of the library was added after this comparison: most of its magnets, ordered alloys and semimetals, every crystal of over 24 atoms, and those with Pr, Nd or a noble gas.", "properties": {"work of separation": {"bar": "missed, with an error in a change of 1.18 J/m², against a bar of 0.45 and 1.44 for predicting no change", "least_change_taken_as_resolved": "1.45 J/m²"}, "contact potential": {"bar": "missed, with an error in a change of 0.41 eV, against a bar of 0.30 and 0.82 for predicting no change", "least_change_taken_as_resolved": "0.45 eV"}}}, "warnings": ["Nothing tests how far the two crystals would react in time, or whether this interface could be grown. Other faces, endings or oxygen contents can give very different values."], "caution": "Some of these results are doubtful; see the notes after them.", "substrate": {"formula": "HgIn", "space_group": "R-3m", "lattice_lengths_A": [3.67, 3.67, 12.975], "face": "(10-14)", "cells_in_the_ending": 1, "outer_planes_before_relaxing": "HgIn, HgIn at 2.3 Å", "on_the_relaxed_bare_face": "each element's outermost atom lies at a depth of 0.0 Å for Hg and 0.3 Å for In", "bare_work_function_eV": 4.2}, "film": {"formula": "Ti2AlC", "space_group": "P6_3/mmc", "lattice_lengths_A": [3.052, 3.052, 13.682], "face": "(0001)", "cells_in_the_ending": 1, "outer_planes_before_relaxing": "Ti, C at 1.1 Å, Ti at 2.3 Å", "on_the_relaxed_bare_face": "each element's outermost atom lies at a depth of 0.0 Å for Ti, 1.1 Å for C and 4.5 Å for Al", "note": "The lattice lengths are the unstrained crystal's, and the bare levels the strained film's.", "bare_work_function_eV": 4.79}, "fit": "8 cells of Ti₂AlC(0001) on 3 of HgIn(10-14), with [11-20] along [20-2-1], in 66.7 Å² and 100 atoms; the film is strained by +4.1% and −0.8% in the plane and −0.7% along its normal", "values": {"work_of_separation_J_per_m2": 3.08, "shortest_distance_across_A": 2.84, "contact_potential_eV": 0.59}, "standard_errors": {}, "definitions": {"work_of_separation_J_per_m2": "The energy to part the interface into two relaxed slabs, with the film still strained.", "shortest_distance_across_A": "The shortest distance between an atom of the substrate and one of the film.", "contact_potential_eV": "The film's work function less the substrate's, on the bare faces that join."}, "search": ["the learned potential PET-MAD, with D3's dispersion, relaxed 32 placings of 2 pairs of endings, and has a work of separation of 3.19 J/m² for this one", "HgIn ends, before relaxing and in one cell of its face, in HgIn, HgIn at 2.3 Å", "Ti₂AlC ends, before relaxing and in one cell of its face, in Ti, C at 1.1 Å, Ti at 2.3 Å"], "other_endings": ["in the same DFT with Ti₂AlC ending in Al, Ti at 2.3 Å, which ranks 1.43 J/m² behind: contact potential +0.12 eV and work of separation 1.63 J/m², with a bare work function of 4.31 eV for Ti₂AlC and Al–Hg nearest across (its joined cell's furthest atom, of Hg, moved 0.78 Å; less sure, for a rearranged bare slab)"], "bonding": "shortest distance across 2.84 Å (Ti–Hg, the film's atom first); contacts within 1.17 times their covalent radii and 0.7 Å of both atoms' shortest: Ti–Hg 13.5 per nm² at 2.84–3.14 Å, Ti–In 18.0 per nm² at 2.89–3.17 Å", "structure": {"cell_A": [[0.0, 6.055, 0.0], [-11.01, 0.0, 0.0], [0.0, 0.0, 38.4]], "symbols": "Hg In Hg In Hg In Hg In Hg In Hg In Hg In Hg In Hg In Hg In Hg In Hg In Hg In Hg In Hg In Hg In Hg In Hg In Al Ti C Ti Al Ti C Ti Al Ti C Ti Al Ti C Ti Al Ti C Ti Al Ti C Ti Al Ti C Ti Al Ti C Ti Al Ti C Ti Al Ti C Ti Al Ti C Ti Al Ti C Ti Al Ti C Ti Al Ti C Ti Al Ti C Ti Al Ti C Ti", "substrate_atoms": 36, "positions_from_the_learned_potential_A": [[-5.52, 1.73, 6.65], [-5.51, 4.76, 7.05], [-7.35, 3.21, 9.14], [-7.34, 0.24, 9.25], [-5.5, 5.44, 11.48], [-5.5, 2.41, 11.48], [-7.13, 1.92, 13.94], [-7.25, 4.94, 13.82], [-5.52, 5.1, 16.26], [-5.26, 1.23, 18.16], [-7.86, 5.39, 18.24], [-7.87, 2.45, 18.13], [-1.85, 1.73, 6.65], [-1.84, 4.76, 7.05], [-3.68, 3.21, 9.14], [-3.67, 0.24, 9.25], [-1.84, 5.44, 11.48], [-1.84, 2.41, 11.48], [-3.88, 1.86, 13.97], [-3.79, 4.87, 13.86], [-1.76, 3.85, 15.8], [-1.77, 0.76, 15.77], [-2.97, 5.33, 18.22], [-2.59, 2.4, 18.18], [-9.19, 1.73, 6.65], [-9.18, 4.76, 7.05], [-0.01, 3.21, 9.14], [-11.01, 0.24, 9.25], [-9.17, 5.44, 11.48], [-9.17, 2.41, 11.48], [-10.97, 1.24, 13.56], [-11.0, 4.25, 13.54], [-9.15, 3.82, 15.77], [-9.12, 0.78, 15.8], [-10.87, 0.82, 18.22], [-10.8, 3.86, 18.17], [-5.29, 0.87, 31.75], [-6.24, 2.38, 29.54], [-7.16, 0.87, 28.39], [-5.33, 0.87, 27.25], [-6.26, 2.39, 25.02], [-5.32, 0.87, 22.81], [-7.15, 0.87, 21.64], [-6.24, 2.39, 20.57], [-2.54, 5.41, 31.75], [-3.49, 0.87, 29.54], [-4.41, 5.41, 28.39], [-2.57, 5.41, 27.25], [-3.51, 0.87, 25.02], [-2.57, 5.41, 22.79], [-4.4, 5.41, 21.66], [-3.5, 0.87, 20.54], [-5.29, 3.9, 31.75], [-6.24, 5.41, 29.54], [-7.16, 3.9, 28.39], [-5.33, 3.9, 27.25], [-6.26, 5.41, 25.02], [-5.33, 3.9, 22.8], [-7.16, 3.91, 21.66], [-6.22, 5.43, 20.55], [-2.54, 2.38, 31.75], [-3.49, 3.9, 29.54], [-4.41, 2.38, 28.39], [-2.57, 2.38, 27.25], [-3.51, 3.9, 25.02], [-2.57, 2.38, 22.8], [-4.41, 2.38, 21.67], [-3.48, 3.88, 20.57], [-10.79, 0.87, 31.75], [-0.73, 2.38, 29.54], [-1.65, 0.87, 28.39], [-10.83, 0.87, 27.25], [-0.75, 2.39, 25.02], [-10.83, 0.87, 22.78], [-1.65, 0.86, 21.64], [-0.73, 2.38, 20.54], [-8.04, 5.41, 31.75], [-8.99, 0.87, 29.54], [-9.91, 5.41, 28.39], [-8.08, 5.41, 27.25], [-9.01, 0.87, 25.02], [-8.09, 5.42, 22.79], [-9.91, 5.41, 21.63], [-8.99, 0.88, 20.53], [-10.79, 3.9, 31.75], [-0.73, 5.41, 29.54], [-1.65, 3.9, 28.39], [-10.83, 3.9, 27.25], [-0.75, 5.41, 25.02], [-10.83, 3.9, 22.78], [-1.66, 3.89, 21.64], [-0.74, 5.4, 20.53], [-8.04, 2.38, 31.75], [-8.99, 3.9, 29.54], [-9.91, 2.38, 28.39], [-8.08, 2.38, 27.25], [-9.01, 3.9, 25.02], [-8.08, 2.38, 22.79], [-9.9, 2.38, 21.64], [-8.97, 3.89, 20.54]], "relaxed_positions_A": [[-5.52, 1.73, 6.65], [-5.51, 4.76, 7.05], [-7.35, 3.21, 9.14], [-7.34, 0.24, 9.25], [-5.5, 5.44, 11.48], [-5.5, 2.41, 11.48], [-7.2, 1.77, 13.86], [-7.25, 4.78, 13.75], [-5.47, 5.36, 16.03], [-5.32, 1.09, 18.18], [-7.91, 5.49, 18.25], [-7.82, 2.55, 18.14], [-1.85, 1.73, 6.65], [-1.84, 4.76, 7.05], [-3.68, 3.21, 9.14], [-3.67, 0.24, 9.25], [-1.84, 5.44, 11.48], [-1.84, 2.41, 11.48], [-3.77, 1.72, 13.88], [-3.75, 4.73, 13.75], [-1.85, 3.88, 15.82], [-1.68, 0.8, 15.79], [-2.87, 5.38, 18.25], [-2.63, 2.43, 18.19], [-9.19, 1.73, 6.65], [-9.18, 4.76, 7.05], [-0.01, 3.21, 9.14], [-11.01, 0.24, 9.25], [-9.17, 5.44, 11.48], [-9.17, 2.41, 11.48], [-10.95, 1.29, 13.55], [-11.0, 4.29, 13.64], [-9.06, 3.81, 15.79], [-9.14, 0.78, 15.83], [-10.86, 0.81, 18.26], [-10.81, 3.86, 18.16], [-5.33, 0.87, 31.8], [-6.28, 2.39, 29.59], [-7.2, 0.87, 28.44], [-5.37, 0.87, 27.3], [-6.3, 2.39, 25.07], [-5.34, 0.87, 22.83], [-7.18, 0.87, 21.67], [-6.26, 2.37, 20.59], [-2.58, 5.41, 31.8], [-3.53, 0.87, 29.59], [-4.45, 5.41, 28.44], [-2.62, 5.41, 27.3], [-3.55, 0.87, 25.07], [-2.59, 5.42, 22.82], [-4.43, 5.41, 21.67], [-3.53, 0.88, 20.57], [-5.33, 3.9, 31.8], [-6.28, 5.41, 29.59], [-7.2, 3.9, 28.44], [-5.37, 3.9, 27.3], [-6.3, 5.41, 25.07], [-5.35, 3.9, 22.82], [-7.18, 3.91, 21.67], [-6.26, 5.43, 20.58], [-2.58, 2.38, 31.8], [-3.53, 3.9, 29.59], [-4.45, 2.38, 28.44], [-2.62, 2.39, 27.3], [-3.55, 3.9, 25.07], [-2.59, 2.38, 22.83], [-4.43, 2.39, 21.69], [-3.48, 3.89, 20.59], [-10.84, 0.87, 31.8], [-0.78, 2.39, 29.59], [-1.7, 0.87, 28.44], [-10.87, 0.87, 27.3], [-0.8, 2.39, 25.07], [-10.85, 0.87, 22.82], [-1.68, 0.87, 21.66], [-0.75, 2.38, 20.57], [-8.08, 5.41, 31.8], [-9.03, 0.87, 29.59], [-9.95, 5.41, 28.44], [-8.12, 5.41, 27.3], [-9.05, 0.87, 25.07], [-8.11, 5.42, 22.81], [-9.94, 5.42, 21.65], [-9.02, 0.89, 20.55], [-10.84, 3.9, 31.8], [-0.78, 5.41, 29.59], [-1.7, 3.9, 28.44], [-10.87, 3.9, 27.3], [-0.8, 5.41, 25.07], [-10.85, 3.9, 22.82], [-1.68, 3.9, 21.68], [-0.76, 5.4, 20.57], [-8.08, 2.38, 31.8], [-9.03, 3.9, 29.59], [-9.95, 2.38, 28.44], [-8.12, 2.39, 27.3], [-9.05, 3.9, 25.07], [-8.11, 2.39, 22.82], [-9.93, 2.39, 21.67], [-8.99, 3.9, 20.56]], "largest_force_eV_per_A": 0.045}, "notes_on_the_results": {"warnings": ["The joined cell has rearranged, moving an atom of In in HgIn by 2.2 Å, and another search could end elsewhere.", "The crystals have begun to react or mix, and the values include that. These atoms have lost at least half of their shortest bonds to their own crystal, and are bonded to the other: 1 In of HgIn (from Hg to Ti).", "Alone, the slab of HgIn has rearranged, moving an atom of Hg by 1.5 Å. Its bare levels are that slab's, and the work is measured against it.", "In the joined cell, through much of the slab of HgIn, some distances between neighbours have changed by about 0.3 Å beyond any strain, so it may no longer have the structure that is named."]}, "run_times": ["structure search with the learned potential PET-MAD and D3 (100 atoms): 170 s on 16 vCPUs (AMD EPYC).", "r²SCAN+rVV10 relaxation of a slab in our DFT code, 5 runs (36 to 100 atoms): 76 to 310 s each on 16 vCPUs (Intel Xeon).", "r²SCAN+rVV10 single point of a slab in our DFT code, 5 runs (36 to 100 atoms): 67 to 298 s each on 16 vCPUs (Intel Xeon)."]}